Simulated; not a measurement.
{"formula": "YCo2RuC", "space_group": "P4/mmm", "property": "Mössbauer parameters", "of": {"nucleus": "99Ru"}, "method": {"name": "r²SCAN", "program": "dft", "known_error": "In our tests its isomer shifts missed 11 measured ones by 0.06 mm/s on average, of a range of 1.9."}, "notes": ["The parameters are for atoms at rest. Velocities are for the γ ray of 89.4 keV. The coupling is eQVzz, for the excited level's tabulated quadrupole moment Q of +231 mb (Stone, IAEA, INDC(NDS)-0833, 2021).", "The hyperfine field rests on the calculated magnetic order, leaves out its orbital and dipolar parts, which can be as large, and isn't given as a value. In our tests on two oxides, with parallel spins, it was 0.9 and 2.9 times the measured one.", "The isomer shift is against Ru metal, from the density at the nucleus by a straight line that is fitted to the measured shifts of 11 sites. Four of those are complex ions, which we calculated in salts of our own choice. We haven't compared this nucleus's calculated couplings with measured ones.", "The gradients are those of the magnetic state, whose order, uneven filling of the orbitals or slight distortion can give a site a gradient or an asymmetry that the structure's symmetry forbids.", "The remaining notes are on the crystal's structure and ground state.", "r²SCAN puts the magnetic metals Cr, Fe and Co too low in energy beside many of their compounds, so one that has been made can seem unstable, most of all where that element is among its competing phases.", "r²SCAN can give a metal moments that are too large, or that the real one lacks, and can choose the wrong order."], "values": {"sites": {"Ru": {"isomer_shift_mm_per_s": -0.24, "quadrupole_coupling_mm_per_s": -0.59, "Vzz_1e21_V_per_m2": -7.62, "asymmetry": 0, "Vzz_axis": "along c (towards a neighbouring C)", "contact_hyperfine_field_T": null}}}, "structure": {"cell": {"a": 3.961, "c": 4.095}, "sites": [["Y", "1a", 0, 0, 0], ["Co", "2e", 0, 0.5, 0.5], ["Ru", "1c", 0.5, 0.5, 0], ["C", "1d", 0.5, 0.5, 0.5]], "relaxed_in": "r²SCAN", "starting_structure": "a calculated one from the Alexandria database"}, "ground_state": {"method": "r²SCAN", "program": "dft", "energy_above_hull_meV_per_atom": 146, "magnetic_order": "antiferromagnetic"}, "notes_on_the_results": {"notes": ["At Ru the calculation gives a contact hyperfine field of zero.", "By Löwdin's projections, Ru's d orbitals hold 7.38 electrons, and dxy + dx²−y² − (dxz + dyz)/2 − dz² is +0.59, with z along the axis of Vzz. These counts move charge from anions to cations, so they compare only between sites with like neighbours, and to about 0.03 electron. A positive imbalance makes Vzz more positive, but uneven p orbitals, which aren't counted, often outweigh it."]}, "run_times": {"this_property": ["r²SCAN single point with electric field gradients, 2 runs (10 atoms, spin-polarised): 44 s (1,440 k-points) and 50 s (3,072 k-points) on 16 vCPUs (Intel Xeon).", "r²SCAN single point (10 atoms, 648 k-points, spin-polarised): 76 s on 4 vCPUs (Intel Xeon).", "Together these used 30 vCPU-minutes."]}}